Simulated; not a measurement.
{"formula": "ScMn2", "space_group": "Cmcm", "property": "Bader charges", "method": {"name": "r²SCAN, with Bader's analysis of the density", "program": "our DFT code", "known_error": "In our tests on over 100 crystals, our DFT code's and VASP's mean charges of an element differed by 0.01 e in the median, and by about 0.3 e at most, in perchlorates, where our DFT code's match a calculation with all the electrons."}, "notes": ["A Bader charge is not an oxidation state: in a salt it's usually smaller, and in an alloy it also counts how the atoms share the space.", "Our own script averages the atoms' charges, and gives any maximum of the density on a bond between two like atoms of a non-metal or metalloid to those atoms.", "Electrons between the atoms, as in an electride, count as an atom's unless the density has a maximum there.", "The remaining notes are on the crystal's structure and ground state.", "A non-collinear magnetic order, of which none was calculated, may be lower.", "r²SCAN can give a metal moments that are too large, or that the real one lacks, and can choose the wrong order.", "r²SCAN's large moments on Mn made several metals' volumes over 5% too large in our tests."], "caution": "The crystal's structure or ground state is in some doubt; see the notes after the results.", "values": {"mean_charges_e": {"Sc": 1.41, "Mn": -0.71}, "mean_basin_volumes_Å3": {"Sc": 12.2, "Mn": 19.0}}, "structure": {"cell": {"a": 5.269, "b": 8.97, "c": 8.496}, "sites": [["Sc", "8f", 0, 0.3296, 0.0634], ["Mn", "4a", 0, 0, 0], ["Mn", "4c", 0, 0.8121, 0.25], ["Mn", "8g", 0.2488, 0.5684, 0.25]], "relaxed_in": "r²SCAN", "starting_structure": "a calculated one from the Materials Project"}, "ground_state": {"method": "r²SCAN", "program": "our DFT code", "energy_above_hull_meV_per_atom": 7, "magnetic_order": "ferrimagnetic"}, "notes_on_the_results": {"notes": ["The remaining notes are on the crystal's structure and ground state.", "The crystal's relaxation began in space group P6_3/mmc with 12 atoms in the primitive cell, and didn't keep that symmetry.", "The crystal lies 7 meV per atom above another structure of this formula, one built by analogy with a form of ScFe₂, in space group Fd-3m.", "Its opposed Mn moments are equal, as in an antiferromagnet, and it counts as ferrimagnetic only because no symmetry relates their sites.", "Against the structure on which the magnetic orders were first compared, the lowest one's relaxation strains the crystal by up to 3.5% and shifts atoms by up to 0.16 Å."]}, "run_times": {"this_property": ["Our DFT code, r²SCAN single point with Bader charges (12 atoms, 500 k-points, spin-polarised): 26 s on 16 vCPUs (AMD EPYC)."]}}